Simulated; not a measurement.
{"fragment": "HN(CH3)2", "formula": "C2H7N", "face": "C54-TiSi₂(111)", "about": "Part of a network of reactions for the thermal atomic layer deposition of TiSi2 on itself. The slab was cut from the crystal at rev-vdW-DF2's lattice (a = 4.805, b = 8.267, c = 8.541 Å), and is 6.9 Å thick, with its lowest 42% of atoms held and Si outermost. In rev-vdW-DF2 it had the lowest surface energy of 26 endings of 9 low-index faces that aren't polar, each in its smallest cell, at chemical potentials midway between those of the film's equilibria with its two neighbouring solids. In rev-vdW-DF2's tests of this slab with Cl, CO and an adatom, a finer k-mesh than the energies' moved an energy of adsorption by up to 0.01 eV (1.1%), a wider cell (where the site was the same) by 0.006 eV (0.5%), and more held layers by 0.04 eV (3.5%), where the percentages are of those energies' mean size. The film is taken to be this form of the crystal, though it may grow in another, or be amorphous.", "method": "Plane-wave PAW DFT. rev-vdW-DF2 made the structures and vibrations, from starts that learned potentials proposed, and r²SCAN+rVV10, optB88-vdW and RPBE are single points on those structures. optB88-vdW is close kin to rev-vdW-DF2, so their agreement shows little, and RPBE has no dispersion, so it binds large fragments too weakly. A star marks what is adsorbed. Each fragment is alone in its cell on a clean face, where a film that grows is crowded and rough. Energies are electronic, with no zero-point energy unless they say so. The slab is Ti24Si48, with its lowest 30 atoms held, in a cell of 1.36 nm² by 25 Å, with a dipole correction. Its k-mesh is 2×2 shifted for structures and 3×3 for energies, which are extrapolated from a Gaussian smearing of 0.2 eV. Each energy had a search for lower electronic states. rev-vdW-DF2's also tested for a magnet, and the other methods have spin only where it found one. Free molecules and solids were relaxed in rev-vdW-DF2 too, in cells and meshes of their own, and each method has one cutoff for them and the slab. Atoms count as bonded within 1.22 times the sum of their covalent radii plus 0.1 Å, and hollows of different stacking aren't told apart. Wavenumbers are with the slab held still, so by the reduced mass the stretch of a bond to one of its atoms is too low, by up to about half where that atom is much the lighter.", "search": "The learned potential PET-MAD relaxed 112 starts, which were made by docking it at random sites. It then tried 64 changes to the lowest. Another learned potential relaxed 144 more starts. DFT relaxed 5 of the proposed structures.", "known_errors": ["Against 9 binding energies of H, O and small molecules on Ru, Rh and Ir, derived from measurements, the mean absolute error was 0.33 eV (29% of the mean size) in rev-vdW-DF2, 0.49 (43%) in r²SCAN+rVV10, 0.33 (29%) in optB88-vdW and 0.29 (25%) in RPBE. In rev-vdW-DF2, all of them were too strong. RPBE's error is mostly that of NH₃ and two alkanes, which it binds too weakly or not at all. In rev-vdW-DF2, 7 differences between them of over 0.2 eV (0.61 on average) were 25% off, and 100% had the right sign. So rev-vdW-DF2 missed our pass mark (0.2 eV and 25%, with differences under 50% off and 85% right in sign). Trends between faces are barely tested. No measured case had a halogen, a precursor or a large ligand, or was on Mo or a compound.", "A random 75 early fragments were searched again, about three times as hard and from another seed. In rev-vdW-DF2 that found a state over 0.1 eV lower (3% of a mean formation energy) in 6 of them, by at most 0.8 eV. The larger ones among them had had about 50 to 65 starts on PET-MAD, where later ones have 112."], "adsorption_energy_eV": {"reaction": "HN(CH3)2(g) → HN(CH3)2*", "rev-vdW-DF2": -0.97, "r²SCAN+rVV10": -1.03, "optB88-vdW": -1.0, "RPBE": -0.35, "range": "0.68 eV, 81% of their mean size (0.06 eV without RPBE)", "signs": "agree"}, "formation_energy_eV": {"reaction": "2 CH4(g) + NH3(g) → HN(CH3)2* + 2 H2(g)", "rev-vdW-DF2": 0.92, "r²SCAN+rVV10": 1.08, "optB88-vdW": 0.88, "RPBE": 1.84, "range": "0.96 eV, 81% of their mean size (0.20 eV without RPBE)", "signs": "agree"}, "desorption": {"about": "Whole, by detailed balance with an ideal gas, assuming that every collision sticks with no barrier, on 15 sites a nm². It may react sooner. The adsorbate's atoms vibrate harmonically on a rigid slab, with imaginary modes and those under 50 cm⁻¹ raised to that, which understates the entropy of what is loosely bound.", "°C": [200, 300, 400], "rev-vdW-DF2_zero_point_change_on_adsorbing_eV": 0.08, "free_energy_of_adsorption_at_10_Pa_eV": {"rev-vdW-DF2": [0.3, 0.55, 0.79], "r²SCAN+rVV10": [0.25, 0.49, 0.74], "optB88-vdW": [0.27, 0.52, 0.76]}, "log10_rate_constant_per_s": {"rev-vdW-DF2": [7.3, 8.9, 9.9], "r²SCAN+rVV10": [6.7, 8.4, 9.5], "optB88-vdW": [7.0, 8.6, 9.7], "range": [0.6, 0.5, 0.4]}, "unbound_at_this_structure_or_too_weakly_bound_for_a_rate_in": ["RPBE"]}, "in_rev-vdW-DF2": {"bonded": "N to 1 Si", "bonds_to_the_slab_Å": {"N5–Si(s)": [2.07]}, "own_bonds_Å": {"C1–N5": 1.48, "N5–C7": 1.48}, "bader_charge_e": 0.0, "bader_charges_e": {"C1": 0.29, "N5": -1.13, "C7": 0.28}, "work_function_eV": {"clean": 4.68, "with_it": 3.7}, "largest_move_of_a_slab_atom_Å": 0.2, "wavenumbers_cm-1": "37 52 68 164 206 228 240 374 402 860 971 1000 1038 1097 1187 1224 1387 1391 1414 1428 1444 1446 1452 2935 2940 3012 3018 3028 3034 3301", "poses_and_their_eV_above_it_on_the_structures_mesh": [["N to 1 Si", 0.0], ["N to 1 Si", 0.13], ["N to 1 Ti", 0.17]], "structure_Å": "C1 0.00 0.00 2.92; H2 0.46 0.99 2.81; H3 -1.03 0.04 2.55; H4 0.00 -0.29 3.98; N5 0.77 -0.97 2.11; H6 0.31 -1.88 2.13; C7 2.17 -1.12 2.58; H8 2.68 -1.88 1.96; H9 2.19 -1.42 3.64; H10 2.69 -0.16 2.45; Si(s) 0.67 -0.46 0.11"}, "run_times": ["a search for a fragment's poses with the learned potential PET-MAD (82 atoms): 412 s on 16 vCPUs (AMD EPYC).", "relaxations with a learned potential, and not DFT (82 atoms): 29 s on one shared H100.", "rev-vdW-DF2 relaxation of a slab, 6 runs (72 to 82 atoms): 25 to 432 s each on 16 vCPUs (AMD EPYC).", "rev-vdW-DF2 single point on a slab, with a search for lower electronic states, 3 runs (72 to 82 atoms): 14 to 272 s each on 16 vCPUs (AMD EPYC).", "r²SCAN+rVV10 single point on a slab, with a search for lower electronic states, 2 runs (72 to 82 atoms): 85 to 157 s each on 16 vCPUs (AMD EPYC).", "optB88-vdW single point on a slab, with a search for lower electronic states, 2 runs (72 to 82 atoms): 27 to 37 s each on 16 vCPUs (AMD EPYC).", "RPBE single point on a slab, with a search for lower electronic states, 2 runs (72 to 82 atoms): 19 to 41 s each on 16 vCPUs (AMD EPYC).", "rev-vdW-DF2 force constants of an adsorbate by finite differences in the DFT code, 2 runs (82 atoms): 342 to 418 s each on 16 vCPUs (AMD EPYC)."]}